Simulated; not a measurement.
{"formula": "C6H18N2O6P2", "space_group": "P2_1/c", "property": "band gap", "method": {"name": "HSE06, without phonons or spin–orbit coupling, but for the values that name the coupling", "program": "dft", "known_error": "In our tests on crystals of molecules or rare-gas atoms, HSE06's gap was 2 to 4.6 eV narrower than our G₀W₀'s and 3.8 narrower than one measured band gap, though 0.3 above one edge of absorption."}, "notes": ["HSE06's band edges were sought on its k-mesh, at points where the ground state's bands lie at or near their edges, and where its own levels pointed to a narrower gap. So a place that symmetry doesn't fix is usually taken from those bands, and is only rough.", "Coordinates of k are in the reciprocal axes of the conventional cell."], "values": {"band_gap_eV": 7.45, "gap_type": "indirect, but nearly direct", "valence_top_at": "near k = (0, 0.38, 0)", "conduction_bottom_at": "Γ", "least_direct_gap_eV": 7.47, "least_direct_gap_at": "Γ", "band_gap_with_spin_orbit_eV": 7.45}, "structure": {"cell": {"a": 6.909, "b": 10.386, "c": 8.485, "beta": 115.41}, "sites": [["C", "4e", 0.0694, 0.051, 0.0624], ["C", "4e", 0.1556, 0.5581, 0.2697], ["C", "4e", 0.2258, 0.1224, 0.3659], ["H", "4e", 0.0156, 0.148, 0.0134], ["H", "4e", 0.1085, 0.558, 0.7801], ["H", "4e", 0.1317, 0.5761, 0.1357], ["H", "4e", 0.1906, 0.2222, 0.3252], ["H", "4e", 0.2367, 0.04, 0.0877], ["H", "4e", 0.2215, 0.1081, 0.4914], ["H", "4e", 0.2502, 0.0299, 0.8158], ["H", "4e", 0.382, 0.0957, 0.374], ["H", "4e", 0.4532, 0.7293, 0.7331], ["P", "4e", 0.3123, 0.6919, 0.4058], ["O", "4e", 0.1684, 0.6922, 0.8735], ["O", "4e", 0.418, 0.6435, 0.5914], ["O", "4e", 0.4902, 0.7101, 0.3402], ["N", "4e", 0.0619, 0.0378, 0.2348]], "relaxed_in": "r²SCAN+rVV10", "starting_structure": "a measured one from the Crystallography Open Database"}, "ground_state": {"method": "r²SCAN+rVV10", "program": "dft", "energy_above_hull_meV_per_atom": 126, "band_gap_eV": 6.24, "magnetic_order": "none"}, "notes_on_the_results": {"notes": ["At their nearest, the two edges' k-points lie 0.23 Å⁻¹ apart.", "Spin–orbit coupling doesn't change the gap in r²SCAN on this structure, and so is taken not to change HSE06's.", "The remaining notes are on the crystal's structure and ground state.", "Another structure of this formula, a measured one (COD 2103560) in space group P2_1/c too, made of separate C₂H₆P₂O₆ and C₄H₁₂N₂ groups, lies 37 meV per atom below the crystal."]}, "run_times": {"this_property": ["HSE06 single point with band energies (68 atoms, 12 k-points, bands at 7 k-points): 50 s on 16 vCPUs (Intel Xeon).", "r²SCAN single point, 2 runs (68 atoms): 8 s (20 k-points) and 14 s (72 k-points) on 16 vCPUs (AMD EPYC).", "r²SCAN single point with band energies, 3 runs (68 atoms, 20 k-points): from 5 s (bands at 8 k-points) to 15 s (bands at 11 k-points) on 16 vCPUs, summing to 35 s.", "r²SCAN+SOC single point with band energies (68 atoms, 20 k-points, with a search for the band edges over many further k-points): 26 s on 16 vCPUs (AMD EPYC).", "Together these used 35 vCPU-minutes.", "Of these, the runs added for a study of the band edges with spin–orbit coupling (methods run: r²SCAN, r²SCAN+SOC) used 22 vCPU-minutes.", "A calculation may also rest on runs that weren't added for it."]}}